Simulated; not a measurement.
{"formula": "Ba3Al2ZrO8", "space_group": "P-3m1", "property": "Bader charges", "method": {"name": "r²SCAN, with Bader's analysis of the density", "program": "our DFT code", "known_error": "In our tests on over 100 crystals, our DFT code's and VASP's mean charges of an element differed by 0.01 e in the median, and by about 0.3 e at most, in perchlorates, where our DFT code's match a calculation with all the electrons."}, "notes": ["Sites are numbered by element in the order of the structure's list, and are given only where an element's atoms differ by 0.05 e or more.", "A Bader charge is not an oxidation state: in a salt it's usually smaller, and in an alloy it also counts how the atoms share the space.", "Our own script averages the atoms' charges, and gives any maximum of the density on a bond between two like atoms of a non-metal or metalloid to those atoms.", "The remaining notes are on the crystal's structure and ground state.", "The gap in r²SCAN is typically 20 to 30% too narrow, by our tests."], "structure": {"cell": {"a": 5.765, "c": 7.414}, "sites": [["Ba", "1a", 0, 0, 0], ["Ba", "2d", "1/3", "2/3", 0.3208], ["Al", "2d", "1/3", "2/3", 0.7669], ["Zr", "1b", 0, 0, 0.5], ["O", "2d", "1/3", "2/3", 0.9965], ["O", "6i", 0.1694, 0.8306, 0.6688]], "relaxed_in": "r²SCAN", "starting_structure": "a calculated one from the Alexandria database"}, "values": {"mean_charges_e": {"Ba": 1.57, "Al": 2.54, "Zr": 2.67, "O": -1.56}, "charges_of_unlike_sites_e": {"Ba1": 1.63, "Ba2": 1.55}, "mean_basin_volumes_Å3": {"Ba": 23.4, "Al": 3.5, "Zr": 9.9, "O": 15.8}}, "ground_state": {"method": "r²SCAN", "program": "our DFT code", "energy_above_hull_meV_per_atom": 48, "magnetic_order": "none"}, "run_times": {"this_property": ["Our DFT code, r²SCAN single point with Bader charges (14 atoms, 240 k-points): 14 s on 4 vCPUs (AMD EPYC)."]}}